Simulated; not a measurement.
{"formula": "Co8Si", "space_group": "I4/mmm", "property": "relaxed structure and formation energy", "method": {"name": "r²SCAN", "program": "dft", "known_error": "On magnetic metals in our tests, it missed measured formation enthalpies by 0.08 eV per atom and volumes by 2% on average. Its competing phases and elements may have used one too. Put on one zero, their energies agreed within 0.13 meV per atom in nine of ten, but about one magnetic run in fifty ended in another state."}, "notes": ["A learned potential took the relaxation's first steps, and DFT finished it. No distortion of lower symmetry was looked for, except any that an order of spins or orbitals brings, so the crystal may be unstable against one.", "The hull is built from a list of measured and predicted phases of these elements, in the same method. Most of those were relaxed by a learned potential and then loosely by DFT, which in a few left the potential's cell as it was.", "In our tests the cohesive energies of 22 transition metals missed by 0.4 eV per atom on average, and a compound carries its elements' errors in proportion.", "The states at the Fermi level are averaged over about 0.1 eV.", "A label such as Co1 counts that element's sites, in the structure's order.", "The formation energy is relative to ferromagnetic fcc Co (lower in r²SCAN than its usual form) and diamond Si.", "Our list of phases has no other structure of this formula, so none was compared.", "r²SCAN puts the magnetic metals Cr, Fe and Co too low in energy beside many of their compounds, so one that has been made can seem unstable, most of all where that element is among its competing phases. In our tests, the formation energies of CoSb, Co₂P, Zr₂Co, HfCo₂, FeGe, FeSi and Cr₃Si lay about 0.1 to 0.2 eV per atom above measured ones, but those of Pt's alloys with Cr or Fe (CrPt₃, FePt, FePt₃ and Fe₃Pt) lay about as far below.", "r²SCAN can give a metal moments that are too large, or that the real one lacks, and can choose the wrong order."], "structure": {"cell": {"a": 7.429, "c": 3.535}, "sites": [["Co", "8h", 0.3322, 0.3322, 0], ["Co", "8i", 0.336, 0, 0], ["Si", "2a", 0, 0, 0]], "relaxed_in": "r²SCAN", "before_relaxation": {"source": "a calculated one from the Alexandria database", "space_group": "I4/mmm", "cell": {"a": 7.44, "c": 3.52}, "sites": [["Co", "8h", 0.3315, 0.3315, 0], ["Co", "8i", 0.3364, 0, 0], ["Si", "2a", 0, 0, 0]]}}, "values": {"formation_energy_eV_per_atom": -0.052, "energy_above_hull_meV_per_atom": 55, "cohesive_energy_eV_per_atom": 4.77, "band_gap_eV": 0.0, "states_at_fermi_level_per_eV_per_atom": 0.65, "unenhanced_sommerfeld_coefficient_mJ_per_K2_per_mol_of_atoms": 1.53, "density_g_per_cm3": 8.5, "volume_Å3_per_atom": 10.84, "magnetic_order": "ferromagnetic", "kind_of_order_is_decided_in_this_method": true, "net_moment_μB_per_formula_unit": 13.86, "dimensions_of_bonding": 3, "is_polar": false, "nearest_neighbours_Å": {"Co–Co": 2.44, "Co–Si": 2.5}, "neighbours": {"Co1": "10 Co (4 at 2.47, 2 at 2.49 and 4 at 2.50 Å) and 2 Si at 2.50 Å [cuboctahedron]", "Co2": "11 Co (1 at 2.44, 6 at 2.47 and 4 at 2.50 Å) and 1 Si at 2.50 Å [cuboctahedron]", "Si": "12 Co at 2.50 Å [cuboctahedron]"}, "shortest_distances_of_other_pairs_Å": {"Si–Si": 3.53}, "lowest_mixture_of_other_formulas": [{"formula": "Co", "share_of_atoms": 0.556}, {"formula": "Co3Si", "space_group": "Fm-3m", "share_of_atoms": 0.444, "formation_energy_eV_per_atom": -0.24, "structure_is_by_analogy": true}], "energy_above_that_mixture_meV_per_atom": 55}, "notes_on_the_results": {"notes": ["The relaxed crystal is itself among the listed phases, one from Alexandria."]}, "run_times": {"relaxation_and_ground_state": ["The learned potential PET-OMat, first guess at the structure, which DFT may not use (9 atoms): 8 s on 4 vCPUs (Intel Xeon).", "r²SCAN single point, 6 runs (9 atoms): from 7 s (81 k-points, spin-polarised) to 32 s (1,029 k-points, spin-polarised) on 4 vCPUs, summing to 1.8 min.", "r²SCAN single point, 9 runs (spin-polarised): from 9 s (18 atoms, 324 k-points, light settings) to 30 s (36 atoms, 160 k-points, light settings) on 16 vCPUs, summing to 2.9 min.", "r²SCAN relaxation (9 atoms, 375 k-points, spin-polarised, 6 steps): 23 s on 4 vCPUs (Intel Xeon 6975P-C).", "r²SCAN relaxation, 4 runs (spin-polarised): from 13 s (18 atoms, 192 k-points, 2 steps) to 68 s (36 atoms, 96 k-points, 7 steps) on 16 vCPUs (AMD EPYC), summing to 2.2 min.", "r²SCAN single point with band energies (9 atoms, 1,029 k-points, bands at 229 k-points, spin-polarised): 43 s on 4 vCPUs (AMD EPYC 9R45).", "Together these used 94 vCPU-minutes."]}}